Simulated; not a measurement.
{"formula": "Cs3Ag2PdF9", "space_group": "P-3m1", "property": "Bader charges", "method": {"name": "r²SCAN, with Bader's analysis of the density", "program": "our DFT code", "known_error": "In our tests on over 100 crystals, our DFT code's and VASP's mean charges of an element differed by 0.01 e in the median, and by about 0.3 e at most, in perchlorates, where our DFT code's match a calculation with all the electrons."}, "notes": ["Sites are numbered by element in the order of the structure's list, and are given only where an element's atoms differ by 0.05 e or more.", "A Bader charge is not an oxidation state: in a salt it's usually smaller, and in an alloy it also counts how the atoms share the space.", "Our own script averages the atoms' charges, and gives any maximum of the density on a bond between two like atoms of a non-metal or metalloid to those atoms.", "The remaining notes are on the crystal's structure and ground state.", "r²SCAN puts Cu's and Ag's filled d levels too high, so such a compound's gap is typically 1 to 2 eV too narrow, and can close."], "structure": {"cell": {"a": 6.274, "c": 7.679}, "sites": [["Cs", "1a", 0, 0, 0], ["Cs", "2d", "1/3", "2/3", 0.3134], ["Ag", "2d", "1/3", "2/3", 0.822], ["Pd", "1b", 0, 0, 0.5], ["F", "3e", 0.5, 0, 0], ["F", "6i", 0.1523, 0.8477, 0.6478]], "relaxed_in": "r²SCAN", "starting_structure": "a calculated one from the Alexandria database"}, "values": {"mean_charges_e": {"Cs": 0.92, "Ag": 0.98, "Pd": 1.61, "F": -0.7}, "charges_of_unlike_sites_e": {"F1": -0.77, "F2": -0.67}, "mean_basin_volumes_Å3": {"Cs": 31.2, "Ag": 16.5, "Pd": 11.6, "F": 13.7}}, "ground_state": {"method": "r²SCAN", "program": "our DFT code", "energy_above_hull_meV_per_atom": 0, "magnetic_order": "none"}, "run_times": {"this_property": ["Our DFT code, r²SCAN single point with Bader charges (15 atoms, 144 k-points): 25 s on 4 vCPUs (Intel Xeon)."]}}